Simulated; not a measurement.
{"formula": "CoFeRh4S8", "space_group": "F-43m", "property": "Bader charges", "method": {"name": "r²SCAN, with Bader's analysis of the density", "program": "our DFT code", "known_error": "In our tests on over 100 crystals, our DFT code's and VASP's mean charges of an element differed by 0.01 e in the median, and by about 0.3 e at most, in perchlorates, where our DFT code's match a calculation with all the electrons."}, "notes": ["A Bader charge is not an oxidation state: in a salt it's usually smaller, and in an alloy it also counts how the atoms share the space.", "Our own script averages the atoms' charges, and gives any maximum of the density on a bond between two like atoms of a non-metal or metalloid to those atoms.", "The remaining notes are on the crystal's structure and ground state.", "r²SCAN's large moments can open a gap in a chalcogenide or pnictide of Fe, Co or Ni that is really a metal, as FeSe is, though a real gap may also be over twice as wide.", "r²SCAN can choose the wrong magnetic order, or give one to a crystal that really has none."], "caution": "The crystal's structure or ground state is in some doubt; see the notes after the results.", "structure": {"cell": {"a": 9.857}, "sites": [["Co", "4a", 0, 0, 0], ["Fe", "4c", 0.25, 0.25, 0.25], ["Rh", "16e", 0.625, 0.625, 0.625], ["S", "16e", 0.385, 0.385, 0.385], ["S", "16e", 0.8658, 0.8658, 0.8658]], "relaxed_in": "r²SCAN", "starting_structure": "a calculated one from the Alexandria database"}, "values": {"mean_charges_e": {"Co": 0.88, "Fe": 1.04, "Rh": 0.63, "S": -0.56}, "mean_basin_volumes_Å3": {"Co": 13.6, "Fe": 13.5, "Rh": 13.7, "S": 19.7}}, "ground_state": {"method": "r²SCAN", "program": "our DFT code", "energy_above_hull_meV_per_atom": 0, "magnetic_order": "ferrimagnetic"}, "notes_on_the_results": {"notes": ["The remaining notes are on the crystal's structure and ground state.", "A distortion to a lower symmetry strains the crystal by up to 0.2% and shifts atoms by up to 0.01 Å, which is averaged out in the structure that is given."]}, "run_times": {"this_property": ["Our DFT code, r²SCAN single point with Bader charges (14 atoms, 192 k-points, spin-polarised): 38 s on 16 vCPUs (Intel Xeon)."]}}